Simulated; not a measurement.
{"formula": "Na4Ni7(PO4)6", "space_group": "Cm", "property": "band gap and magnetic moments under pressure", "method": {"name": "r²SCAN+U (U = 2.4 eV on Ni), from cells of slightly less and more volume with the shape and atoms relaxed, at 0 K", "program": "dft", "known_error": "In our tests of r²SCAN on nine mostly stiff crystals without moments, the gap's dE/d ln V was on average 1.0 eV from the measured one and its dE/dP 7 meV per GPa, though a soft crystal's error per GPa can be many times that, and those tests say nothing of a magnet's slopes."}, "notes": ["The remaining notes are on the crystal's structure and ground state.", "In our tests on oxides of divalent Mn or Ni, the gap in r²SCAN with a U was mostly too narrow, by up to 1.8 eV.", "r²SCAN+U can choose the wrong magnetic order, or give one to a crystal that really has none."], "values": {"gap_slope_with_pressure_meV_per_GPa": -21.0, "gap_slope_with_log_volume_eV": 1.79, "least_direct_gap_slope_with_log_volume_eV": 1.89, "log_moment_slope_with_log_volume": 0.01, "hydrostatic_bulk_modulus_GPa": 85.4}, "structure": {"cell": {"a": 10.624, "b": 13.968, "c": 6.443, "beta": 104.84}, "sites": [["Na", "2a", 0, 0, 0], ["Na", "2a", 0.3472, 0, 0.0617], ["Na", "4b", 0.1604, 0.3747, -0.0024], ["Ni", "2a", 0.2733, 0, 0.5393], ["Ni", "4b", 0.1034, 0.188, 0.7202], ["Ni", "4b", 0.2728, 0.3752, 0.5374], ["Ni", "4b", 0.4435, 0.194, 0.357], ["P", "2a", 0.5821, 0, 0.5739], ["P", "2a", 0.9605, 0, 0.4966], ["P", "4b", 0.1799, 0.1887, 0.2587], ["P", "4b", 0.3663, 0.1922, 0.8217], ["O", "2a", 0.0698, 0, 0.3873], ["O", "2a", 0.4744, 0, 0.6875], ["O", "2a", 0.7186, 0, 0.7384], ["O", "2a", 0.8211, 0, 0.3436], ["O", "4b", 0.0815, 0.41, 0.4312], ["O", "4b", 0.0851, 0.2029, 0.4005], ["O", "4b", 0.1048, 0.1696, 0.0294], ["O", "4b", 0.2691, 0.1072, 0.7514], ["O", "4b", 0.2695, 0.2804, 0.2884], ["O", "4b", 0.2732, 0.2813, 0.79], ["O", "4b", 0.2813, 0.1063, 0.3286], ["O", "4b", 0.4438, 0.1698, 0.0492], ["O", "4b", 0.4631, 0.2065, 0.6823], ["O", "4b", 0.463, 0.4116, 0.6464]], "relaxed_in": "r²SCAN+U (U = 2.4 eV on Ni)", "starting_structure": "a measured one from the Crystallography Open Database"}, "ground_state": {"method": "r²SCAN+U", "program": "dft", "energy_above_hull_meV_per_atom": 2, "band_gap_eV": 3.53, "magnetic_order": "antiferromagnetic"}, "notes_on_the_results": {"notes": ["With 2% less and more volume (steps of 0.02 in ln V), and the shape and atoms relaxed, in the same magnetic order, the pressure changes by +1.78 and −1.64 GPa, which is a bulk modulus of 85.4 GPa. Each 1% of volume changes a by 0.32%, b by 0.31% and c by 0.27%, and the angles too.", "The r²SCAN+U gap changes by −39 meV when squeezed and by +33 meV when stretched, so dE/d ln V is 1.79 eV and dE/dP is −21.0 meV per GPa.", "The least direct gap changes by −42 meV when squeezed and by +34 meV when stretched, so its dE/d ln V is 1.89 eV and its dE/dP is −22.1 meV per GPa.", "The integral of the spin density's size, which is 0.34 μB per atom, changes by −0.02% when squeezed and by +0.02% when stretched, so d ln m/d ln V is 0.01."]}, "run_times": {"this_property": ["r²SCAN+U relaxation in a fixed cell, 7 runs (82 atoms, 45 k-points, spin-polarised): from 3.6 min (3 steps) to 11 min (5 steps) on 16 vCPUs (Intel Xeon), summing to 52 min.", "r²SCAN+U single point with band energies, 3 runs (82 atoms, 45 k-points, bands at 37 k-points, spin-polarised): 4.7 to 8.2 min each on 16 vCPUs (Intel Xeon), summing to 21 min.", "Together these used 19 vCPU-hours."]}}